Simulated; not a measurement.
{"formula": "Pb3ZrF10", "space_group": "Cmcm", "property": "band gap under pressure", "method": {"name": "r²SCAN, from cells of slightly less and more volume with the shape and atoms relaxed, at 0 K", "program": "dft", "known_error": "In our tests of r²SCAN on nine mostly stiff crystals without moments, the gap's dE/d ln V was on average 1.0 eV from the measured one and its dE/dP 7 meV per GPa, though a soft crystal's error per GPa can be many times that."}, "notes": ["The slopes leave out spin–orbit coupling, which can change them.", "The remaining notes are on the crystal's structure and ground state.", "The gap of a halide in r²SCAN is typically 25 to 35% too narrow, by our tests.", "With spin–orbit coupling a gap in r²SCAN is usually too narrow, so it needn't be nearer the real one than the gap without."], "caution": "Some of these results are doubtful; see the notes after them.", "values": {"gap_slope_with_pressure_meV_per_GPa": null, "gap_slope_with_log_volume_eV": null, "least_direct_gap_slope_with_log_volume_eV": null, "hydrostatic_bulk_modulus_GPa": 78.2}, "structure": {"cell": {"a": 10.547, "b": 12.744, "c": 6.013}, "sites": [["Pb", "4c", 0, 0.1115, 0.25], ["Pb", "8g", 0.2151, 0.394, 0.25], ["Zr", "4c", 0, 0.6821, 0.25], ["F", "8e", 0.1363, 0, 0], ["F", "8f", 0, 0.3981, 0.0457], ["F", "8g", 0.167, 0.5899, 0.25], ["F", "16h", 0.121, 0.2256, 0.5394]], "relaxed_in": "r²SCAN", "starting_structure": "a measured one from the Crystallography Open Database"}, "ground_state": {"method": "r²SCAN", "program": "dft", "energy_above_hull_meV_per_atom": 0, "band_gap_eV": 5.19, "band_gap_with_spin_orbit_eV": 4.79, "magnetic_order": "none"}, "notes_on_the_results": {"notes": ["With 2% less and more volume (steps of 0.02 in ln V), and the shape and atoms relaxed, the pressure changes by +1.65 and −1.48 GPa, which is a bulk modulus of 78.2 GPa. Each 1% of volume changes a by 0.28%, b by 0.35% and c by 0.36%.", "The r²SCAN gap changes by −39 meV when squeezed and by +30 meV when stretched. Those make no single slope. The squeezed side alone gives a dE/d ln V of 1.93 eV and the stretched side 1.52, and neither counts as a result.", "The least direct gap changes by −56 meV when squeezed and by +43 meV when stretched. Those make no single slope. The squeezed side alone gives a dE/d ln V of 2.82 eV and the stretched side 2.17, and neither counts as a result.", "A small strain leads to a lower energy, so the structure may be unstable, and these results are for it with its symmetry kept."]}, "run_times": {"this_property": ["r²SCAN relaxation in a fixed cell, 6 runs (28 atoms, 90 k-points): from 10 s (1 step) to 45 s (6 steps) on 16 vCPUs (AMD EPYC), summing to 2.6 min.", "r²SCAN single point with band energies, 3 runs (28 atoms, bands at 40 k-points): from 12 s (24 k-points) to 15 s (32 k-points) on 16 vCPUs (AMD EPYC), summing to 39 s.", "Together these used 52 vCPU-minutes."]}}